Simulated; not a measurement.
{"formula": "LiAsO3", "space_group": "R-3", "property": "refractive index and optical absorption", "method": {"name": "r²SCAN by independent particles, moved to HSE06's gap, without excitons, local fields, phonons or spin–orbit coupling", "program": "dft", "known_error": "In our tests on 54 crystals with direct gaps over 1.2 eV, it missed the refractive index measured below the gap by 3% on average, while Abbe numbers were about a quarter too high, and absorption near the edge was often only half the measured."}, "notes": ["Coordinates of k are in the reciprocal axes of the conventional cell.", "The remaining notes are on the crystal's structure and ground state.", "The gap in r²SCAN is typically 20 to 30% too narrow, by our tests."], "caution": "The crystal's structure or ground state is in some doubt; see the notes after the results.", "structure": {"cell": {"a": 4.814, "c": 14.187}, "sites": [["Li", "6c", 0, 0, 0.134], ["As", "6c", 0, 0, 0.3387], ["O", "18f", 0.0079, 0.3762, 0.9274]], "relaxed_in": "r²SCAN", "starting_structure": "a measured one from the Crystallography Open Database"}, "values": {"refractive_index_at_long_wavelengths": 1.81, "electronic_permittivity": 3.28, "refractive_index_at_589_nm": 1.83, "refractive_index_at_589_nm_by_polarisation": {"across c": 1.86, "along c": 1.78}, "birefringence_at_long_wavelengths": 0.069, "birefringence_at_589_nm": 0.073, "abbe_number": 58, "onset_of_direct_absorption_at_1_per_μm_eV": 6.07, "onset_above_band_gap_eV": 0.22, "onset_of_direct_absorption_at_10_per_μm_eV": 6.52, "direct_absorption_at_589_nm_per_μm": 0, "efficiency_of_an_ideal_solar_cell_0.5_μm_thick_by_direct_absorption_percent": 0.0}, "ground_state": {"method": "r²SCAN", "program": "dft", "energy_above_hull_meV_per_atom": 0, "magnetic_order": "none"}, "notes_on_the_results": {"notes": ["Every transition is moved up by 1.25 eV, which makes the least direct gap 6.06 eV, as in HSE06. The band gap in HSE06 is 5.85 eV, and without phonons nothing is absorbed between the two.", "The transition across r²SCAN's least direct gap, at a point near k = (0.04, 0, 0), is weak: its Kane energy 2|p|²/m is 0.65 eV, as a mean over polarisations (0.17 across c and 1.6 along c). The first transition at that point whose mean Kane energy is 1 eV or more lies 0.13 eV higher.", "The polarisations' onsets lie close together: their spread, from where one reaches 1 per μm to where all do, is 0.05 eV.", "Up to 13 eV, the mean ε₂, smoothed, has peaks of 2.4 at 8.1 eV, 4.7 at 10.7 eV and 5.8 at 12.3 eV.", "The onsets share the error of HSE06's gap. In our tests on crystals other than halides to which it gave 4 to 6 eV, HSE06 missed 14 measured band gaps by 0.4 eV on average, nearly always too narrow, and 28 edges of absorption by as much, either way.", "The remaining notes are on the crystal's structure and ground state.", "Learned potentials relaxed some other structures of this formula and put them higher, and DFT didn't calculate them, so one may still be lower."]}, "run_times": {"this_property": ["HSE06 single point with band energies (10 atoms, 4×4×4 k-mesh, bands at 2 k-points): 11 s on 16 vCPUs (AMD EPYC).", "r²SCAN single point with independent-particle optics, 2 runs (10 atoms, 196 k-points): 7 s (1 k-point for the optics, 17 empty bands) and 73 s (25 empty bands) on 4 vCPUs (AMD EPYC).", "Together these used 8.3 vCPU-minutes."]}}